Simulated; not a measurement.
{"guest": "H", "face": "W(110)", "about": "H on the face and between the atoms under it. That bears on whether it gathers at the face of a growing film of W, or is buried in it.", "coverage": "1 H atom in the cell, or 1.8 on each nm²", "method": "Plane-wave PAW DFT in VASP 6.6.1, with its usual datasets at 450 eV. rev-vdW-DF2 made the structures, from the proposals of the learned potential PET-MAD. RPBE, BEEF-vdW and r²SCAN+rVV10 are single points on those, with all lengths scaled to each one's own lattice. The face is an ideal one, in a small cell with no other defect, and energies are electronic unless they say otherwise. The slab is W48, 11.1 Å thick with its lowest 16 atoms held, in a cell of 0.57 nm² by 24.7 Å. Its k-mesh is 3×3 for structures and 5×5 for energies, which are extrapolated from a Gaussian smearing of 0.2 eV, and have a dipole correction. The slab's runs have no spin, and each state was tested for a magnet from one start in rev-vdW-DF2. Against rev-vdW-DF2's, lengths are +0.8% in RPBE, +0.5% in BEEF-vdW, -0.1% in r²SCAN+rVV10. A depth is measured from the surface that a ball of radius 4 Å traces as it rolls over the film's nuclei. An atom is on the face where that is negative, shallow down to 2.15 Å, and deep from there to 4.3 Å.", "search": "PET-MAD relaxed 104 starts of the atom, on the face and under it, and found 9 minima that leave the other atoms on their sites. DFT relaxed the lowest few of each zone. A zone's state is the lowest that ended there. Any structure in which whole planes of the film had slid was set aside, even if lower, since these values are for the unfaulted film. PET-MAD then tried 14 bands between near minima, and 48 pushes of the atom. A top is the highest saddle that DFT converged on the lowest route that was found between two states, and was followed down on both sides. A route may begin at any site on the face whose depth is less than −0.8 Å, since moves along the face are taken to be easier. A lower state or route may exist, and a hop this near the face needn't have the bulk's barrier.", "known_errors": ["Our check against measurements, mostly quoted ones, had only lone atoms in pure metals, with no halogen and only two on a lattice site. It added the interstitials' zero-point energies. For the deepest H's energy against the enthalpy of solution in the bulk, in 14 cases (H), rev-vdW-DF2 was off by a mean 0.11 eV (24% of their mean size), and by 21% in the changes between them, which met our mark. The first figure is 42% in RPBE, 52% in BEEF-vdW and 23% in r²SCAN+rVV10. For the face's state against the deepest, beside the enthalpy of segregation, in 15 cases (C, S, Si and H), rev-vdW-DF2 was off by a mean 0.29 eV (23% of their mean size), and by 56% in the changes between them, which missed our mark. The first figure is 25% in RPBE, 25% in BEEF-vdW and 30% in r²SCAN+rVV10. Those on a lattice site were off by 0.70 eV (50%) and 0.75 eV (79%), against measurements that we had marked beforehand as weak.", "For the barriers against measured ones, most of which are of diffusion in the bulk and were set beside the inner hop's, in 15 cases (C, H, N and O), rev-vdW-DF2 was off by a mean 0.24 eV (18% of their mean size), and by 34% in the changes between them, which missed our mark. The first figure is 17% in RPBE, 19% in BEEF-vdW and 19% in r²SCAN+rVV10.", "In random samples, the differences between a case's states and tops moved by a mean 0.01 eV (1% of their mean size) and at most 0.10 eV, in 174 cases, with two more k-points each way in rev-vdW-DF2. Lone atoms' formation energies then moved by a mean 0.01 eV (1% of their mean size) and at most 0.14 eV, in 171 cases. The Bader charges' grid wasn't tested.", "Our DFT code, a second code with its own datasets, differed on the energies between states and tops by a mean 0.02 eV (1% of their mean size) and at most 0.14 eV, in 122 cases, and in r²SCAN+rVV10 by a mean 0.02 eV (1% of their mean size) and at most 0.15 eV, in 122 cases. It didn't repeat the formation energies.", "On lattice sites, a larger slab moved those differences in rev-vdW-DF2 by a mean 0.11 eV (13% of their mean size) and at most 0.53 eV, in 18 cases, and the formation energies by a mean 0.09 eV (5% of their mean size) and at most 0.59 eV, in 20 cases.", "Between the atoms, a larger slab moved those differences in rev-vdW-DF2 by a mean 0.08 eV (4% of their mean size) and at most 0.37 eV, in 9 cases, and the formation energies by a mean 0.05 eV (4% of their mean size) and at most 0.20 eV, in 9 cases.", "With three times the starts, on the same potential, 1 of 119 states and 1 of 15 tops were new or over 0.05 eV lower."], "states": {"on the face": {"formation_energy_eV": {"from": "½ H2, in the gas", "rev-vdW-DF2": -0.73, "RPBE": -0.61, "BEEF-vdW": -0.6, "r²SCAN+rVV10": -0.84, "range": "0.24 eV, 35% of their mean size", "signs": "agree"}, "in_rev-vdW-DF2": {"depth_Å": -1.45, "height_over_the_clean_face's_outermost_atoms_Å": 1.11, "nearest_neighbours_Å": {"W": [1.93, 2.05, 2.05]}, "bader_charge_e": -0.45, "largest_move_of_a_film_atom_Å": 0.03, "strain_energy_of_the_film_without_its_guests_on_the_structures_mesh_eV": 0.02, "wavenumbers_cm-1": "718 818 1187", "it_and_its_neighbours_Å": "H 0.00 0.00 1.11; W 0.92 1.30 0.01; W -1.70 0.36 0.02; W 0.91 -1.48 0.02"}}, "shallow": {"formation_energy_eV": {"from": "½ H2, in the gas", "rev-vdW-DF2": 1.01, "RPBE": 1.11, "BEEF-vdW": 1.17, "r²SCAN+rVV10": 0.97, "range": "0.20 eV, 19% of their mean size", "signs": "agree"}, "energy_over_that_on_the_face_eV": {"rev-vdW-DF2": 1.73, "RPBE": 1.72, "BEEF-vdW": 1.77, "r²SCAN+rVV10": 1.81, "range": "0.09 eV, 5% of their mean size", "signs": "agree"}, "in_rev-vdW-DF2": {"depth_Å": 0.73, "height_over_the_clean_face's_outermost_atoms_Å": -0.96, "nearest_neighbours_Å": {"W": [1.81, 1.81, 1.87, 1.87]}, "bader_charge_e": -0.47, "largest_move_of_a_film_atom_Å": 0.14, "strain_energy_of_the_film_without_its_guests_on_the_structures_mesh_eV": 0.28, "wavenumbers_cm-1": "1048 1427 1521", "it_and_its_neighbours_Å": "H 0.00 0.00 -0.96; W -0.01 1.50 0.06; W 0.01 -1.50 0.06; W -1.33 -0.47 -2.19; W 1.33 0.48 -2.19"}}, "deep": {"formation_energy_eV": {"from": "½ H2, in the gas", "rev-vdW-DF2": 0.95, "RPBE": 1.06, "BEEF-vdW": 1.12, "r²SCAN+rVV10": 0.92, "range": "0.20 eV, 20% of their mean size", "signs": "agree"}, "energy_over_that_on_the_face_eV": {"rev-vdW-DF2": 1.68, "RPBE": 1.67, "BEEF-vdW": 1.71, "r²SCAN+rVV10": 1.76, "range": "0.09 eV, 5% of their mean size", "signs": "agree"}, "in_rev-vdW-DF2": {"depth_Å": 3.51, "height_over_the_clean_face's_outermost_atoms_Å": -3.82, "nearest_neighbours_Å": {"W": [1.84, 1.84, 1.85, 1.85]}, "bader_charge_e": -0.5, "largest_move_of_a_film_atom_Å": 0.1, "strain_energy_of_the_film_without_its_guests_on_the_structures_mesh_eV": 0.21, "wavenumbers_cm-1": "1139 1520 1530", "it_and_its_neighbours_Å": "H 0.00 0.00 -3.82; W -1.67 0.47 -4.43; W 1.00 -1.42 -4.43; W -0.33 -0.47 -2.07; W 1.01 1.43 -4.42"}}}, "barriers": {"rates": "By transition-state theory for one atom, at kT/h over the highest in free energy of the top and the two states, with no tunnelling or count of equivalent paths. Only that atom vibrates, harmonically and as in rev-vdW-DF2, with modes under 50 cm⁻¹ raised to that. At a top it has the two modes across its own motion.", "°C": [200, 300, 400], "from the face to the shallow state": {"route": "PET-MAD's route has 1 saddle.", "inward": {"barrier_eV": {"rev-vdW-DF2": 1.78, "RPBE": 1.76, "BEEF-vdW": 1.81, "r²SCAN+rVV10": 1.86, "range": "0.10 eV, 6% of their mean size"}, "rev-vdW-DF2_zero_point_change_to_the_top_eV": 0.04, "rev-vdW-DF2_prefactor_at_300_°C_per_s": "8.5e+12", "log10_rate_constant_per_s": {"rev-vdW-DF2": [-6.4, -3.0, -0.6], "RPBE": [-6.3, -2.9, -0.6], "BEEF-vdW": [-6.8, -3.4, -0.9], "r²SCAN+rVV10": [-7.4, -3.8, -1.3], "range": [1.1, 0.9, 0.7]}}, "outward": {"barrier_eV": {"rev-vdW-DF2": 0.04, "RPBE": 0.04, "BEEF-vdW": 0.05, "r²SCAN+rVV10": 0.05, "range": "0.01 eV, of values near zero"}, "rev-vdW-DF2_zero_point_change_to_the_top_eV": -0.04, "rev-vdW-DF2_prefactor_at_300_°C_per_s": "1.1e+13", "log10_rate_constant_per_s": {"rev-vdW-DF2": [12.9, 13.0, 13.1], "RPBE": [12.9, 13.0, 13.1], "BEEF-vdW": [12.9, 13.0, 13.0], "r²SCAN+rVV10": [12.8, 12.9, 13.0], "range": [0.1, 0.1, 0.1]}}, "top_in_rev-vdW-DF2": {"depth_Å": 0.5, "height_over_the_clean_face's_outermost_atoms_Å": -0.8, "nearest_neighbours_Å": {"W": [1.78, 1.8, 1.82, 2.16]}, "bader_charge_e": -0.47, "largest_move_of_a_film_atom_Å": 0.19, "strain_energy_of_the_film_without_its_guests_on_the_structures_mesh_eV": 0.37, "wavenumbers_cm-1": "1563 1791", "it_and_its_neighbours_Å": "H 0.00 0.00 -0.80; W 0.38 -1.51 0.06; W 0.38 1.52 0.08; W -1.01 -0.50 -2.22; W 1.63 0.45 -2.15"}, "minima_on_its_two_sides_in_rev-vdW-DF2": {"outer": {"is": "on the face", "depth_Å": -1.43, "eV_against_the_top_on_the_structures_mesh": -1.73}, "inner": {"is": "shallow", "depth_Å": 0.73, "eV_against_the_top_on_the_structures_mesh": -0.06}}}, "from the shallow state to the deep state": {"route": "PET-MAD's route has 4 saddles, of which DFT tried the highest 4.", "inward": {"barrier_eV": {"rev-vdW-DF2": 0.37, "RPBE": 0.37, "BEEF-vdW": 0.37, "r²SCAN+rVV10": 0.39, "range": "0.02 eV, 5% of their mean size"}, "rev-vdW-DF2_zero_point_change_to_the_top_eV": -0.03, "rev-vdW-DF2_prefactor_at_300_°C_per_s": "1.1e+13", "log10_rate_constant_per_s": {"rev-vdW-DF2": [9.3, 10.0, 10.5], "RPBE": [9.3, 10.0, 10.5], "BEEF-vdW": [9.3, 10.0, 10.5], "r²SCAN+rVV10": [9.0, 9.8, 10.3], "range": [0.3, 0.2, 0.2]}}, "outward": {"barrier_eV": {"rev-vdW-DF2": 0.42, "RPBE": 0.42, "BEEF-vdW": 0.42, "r²SCAN+rVV10": 0.44, "range": "0.02 eV, 5% of their mean size"}, "rev-vdW-DF2_zero_point_change_to_the_top_eV": -0.04, "rev-vdW-DF2_prefactor_at_300_°C_per_s": "1.1e+13", "log10_rate_constant_per_s": {"rev-vdW-DF2": [8.9, 9.7, 10.2], "RPBE": [8.9, 9.7, 10.2], "BEEF-vdW": [8.9, 9.7, 10.2], "r²SCAN+rVV10": [8.7, 9.5, 10.1], "range": [0.2, 0.2, 0.1]}}, "top_in_rev-vdW-DF2": {"depth_Å": 1.91, "height_over_the_clean_face's_outermost_atoms_Å": -2.13, "nearest_neighbours_Å": {"W": [1.77, 1.77, 1.8, 2.21]}, "bader_charge_e": -0.48, "largest_move_of_a_film_atom_Å": 0.11, "strain_energy_of_the_film_without_its_guests_on_the_structures_mesh_eV": 0.29, "wavenumbers_cm-1": "1496 2084", "it_and_its_neighbours_Å": "H 0.00 0.00 -2.13; W 1.07 -1.41 -2.16; W -1.69 0.54 -2.16; W 1.04 1.47 -2.16; W -0.30 -0.43 0.01"}, "minima_on_its_two_sides_in_rev-vdW-DF2": {"outer": {"is": "shallow", "depth_Å": 1.38, "eV_against_the_top_on_the_structures_mesh": -0.23}, "inner": {"is": "deep", "depth_Å": 2.54, "eV_against_the_top_on_the_structures_mesh": -0.33}}}}, "run_times": ["rev-vdW-DF2 single points on a crystal at several volumes in VASP (1 atoms): 403 s on 16 vCPUs (AMD EPYC).", "RPBE single points on a crystal at several volumes in VASP (1 atoms): 21 s on 16 vCPUs (AMD EPYC).", "BEEF-vdW single points on a crystal at several volumes in VASP (1 atoms): 228 s on 16 vCPUs (Intel Xeon).", "r²SCAN+rVV10 single points on a crystal at several volumes in VASP (1 atoms): 94 s on 16 vCPUs (AMD EPYC).", "a search with the learned potential PET-MAD, 6 runs (48 to 49 atoms): 4 to 493 s each on 16 vCPUs (AMD EPYC, Intel Xeon).", "rev-vdW-DF2 relaxation of a slab in VASP, with the learned potential PET-MAD choosing the steps, 9 runs (48 to 49 atoms): 468 to 1,500 s each on 16 vCPUs (AMD EPYC, Intel Xeon).", "rev-vdW-DF2 single point on a slab in VASP, with Bader's charges by critic2, 8 runs (48 to 49 atoms): 482 to 1,145 s each on 16 vCPUs (AMD EPYC).", "RPBE, BEEF-vdW and r²SCAN+rVV10 single points on a slab in VASP, 6 runs (48 to 49 atoms): 2,260 to 3,857 s each on 16 vCPUs (AMD EPYC, Intel Xeon).", "rev-vdW-DF2 test for spin in VASP (48 atoms): 1,117 s on 16 vCPUs (AMD EPYC).", "rev-vdW-DF2 test for spin, force constants of a guest, and single point without it in VASP, 5 runs (49 atoms): 2,051 to 5,522 s each on 16 vCPUs (AMD EPYC, Intel Xeon).", "rev-vdW-DF2 search for a saddle in VASP, with the learned potential PET-MAD choosing the steps, 5 runs (49 atoms): 1,323 to 1,822 s each on 16 vCPUs (AMD EPYC).", "rev-vdW-DF2 relaxations from a saddle's two sides in VASP, with the learned potential PET-MAD choosing the steps, 2 runs (49 atoms): 2,245 to 2,643 s each on 16 vCPUs (AMD EPYC).", "rev-vdW-DF2 relaxation of a molecule, and its single points in four functionals, in VASP (2 atoms): 132 s on 16 vCPUs (AMD EPYC)."]}